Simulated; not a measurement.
{"formula": "PtP2S6", "space_group": "C2", "property": "second-order optical susceptibility", "method": {"name": "r²SCAN perturbation theory to third order, for the electrons at low frequency with the ions held, on the structure from r²SCAN+rVV10", "program": "The DFT code, with our own scripts for the figures over directions", "known_error": "In our tests on CdTe, ZnGeP₂, GaAs and ZnO, whose gaps in r²SCAN are under 1.5 eV, the largest entries were 1.2, 1.2, 1.35 and 3.2 times those measured with infrared light (ZnO's by Zu et al., arXiv:2304.14532), and a smaller entry was far rougher."}, "notes": ["The response has local fields but no excitons, and keeps r²SCAN's own gap, which is about 1.4 eV on its k-mesh, though a mesh can miss the band edges.", "d is half of χ⁽²⁾, in Voigt's notation with x along a, y along b and z normal to both. Symmetry, and Kleinman's at low frequency, gives the entries that aren't listed, and all change sign in the inverted crystal.", "A powder's d is Kurtz and Perry's root mean square over orientations, which ignores phase matching. The largest d is a size, without its sign.", "The values leave out spin–orbit coupling.", "The remaining notes are on the crystal's structure and ground state.", "The gap in r²SCAN+rVV10 is typically 20 to 30% too narrow, by our tests."], "structure": {"cell": {"a": 5.784, "b": 10.016, "c": 6.705, "beta": 106.22}, "sites": [["Pt", "2a", 0, 0, 0], ["P", "4c", 0.0548, 0.6667, 0.1679], ["S", "4c", 0.2378, 0.8411, 0.2447], ["S", "4c", 0.2372, 0.1596, 0.2427], ["S", "4c", 0.2398, -0.0002, 0.7568]], "relaxed_in": "r²SCAN+rVV10", "starting_structure": "a calculated one from the Alexandria database"}, "values": {"powder_d_pm_per_V": 48.5, "largest_d_with_pump_and_harmonic_polarised_alike_pm_per_V": 72.7, "light_polarised_for_that_d": "at θ = 90° from z and φ = 30° from x", "d_pm_per_V": {"d16": 71.8, "d22": -64.3, "d23": 4.79, "d14": 0.55}, "refractive_indices_for_light_polarised": {"at θ = 1° from z and φ = 0° from x": 2.285, "at θ = 89° from z and φ = 180° from x": 3.158, "along b": 3.173}, "miller_ratio_pm_per_V": 0.119}, "ground_state": {"method": "r²SCAN+rVV10", "program": "dft", "energy_above_hull_meV_per_atom": 8, "magnetic_order": "none"}, "notes_on_the_results": {"notes": ["Miller's ratio is the powder's d over the cube of the mean linear susceptibility. The run bounds its own numerical error at 0.14 pm/V in an entry of d."]}, "run_times": {"this_property": ["r²SCAN DFPT Raman tensors and χ⁽²⁾ with their ground state (9 atoms, 4×4×4 k-mesh, 180-point k-mesh for the density and further k-points of its own for the field's response): 1.9 min on 16 vCPUs (AMD EPYC)."]}}